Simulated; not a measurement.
{"material": "amorphous Co₅₁Cr₃₄B₁₅", "nominal_atomic_percent": {"B": 15.0, "Co": 51.0, "Cr": 34.0}, "how_its_cells_were_made": "The learned potential PET-OMat-S 1.0 cooled 4 melts of about 100 atoms (starting temperature 2500 to 2700 K) at 68 to 74 K/ps, with its pressure corrected to DFT's, to 45% of their starting temperature, and then to 300 K in a few ps. VASP, in r²SCAN at one k-point, with collinear spin from a ferromagnetic start, then relaxed each glass's atoms and volume at 0 K. So fast a quench leaves more disorder than a real glass has, and the composition may really crystallise or unmix.", "cell": "Number 4 of 4. One cell's values scatter about the glass's.", "atoms_in_the_cell": {"B": 15, "Co": 51, "Cr": 34}, "structure": {"method": "A learned potential's quench, relaxed in r²SCAN by VASP.", "cubic_cell_side_angstrom": 10.229, "positions_angstrom": {"B": [[6.94, 7.29, 1.98], [8.61, 7.65, 7.74], [3.2, 9.02, 0.07], [10.1, 4.68, 8.86], [1.13, 9.36, 2.84], [10.07, 0.18, 6.58], [0.44, 3.44, 1.97], [3.93, 5.17, 6.48], [5.28, 3.02, 3.88], [4.37, 5.77, 2.24], [7.88, 2.12, 0.61], [0.63, 4.03, 5.05], [6.39, 3.86, 2.72], [3.58, 2.39, 4.46], [9.23, 8.49, 0.2]], "Co": [[7.43, 6.66, 5.51], [8.51, 1.03, 7.89], [9.86, 3.26, 7.31], [7.53, 0.24, 3.91], [6.64, 1.21, 5.93], [1.6, 8.33, 4.47], [2.96, 2.13, 7.68], [0.36, 5.44, 6.75], [1.98, 3.25, 3.56], [8.88, 4.5, 5.24], [7.4, 2.66, 4.07], [3.98, 4.15, 8.19], [2.22, 0.81, 0.04], [2.16, 3.16, 0.99], [6.37, 4.65, 4.8], [6.16, 3.35, 0.4], [1.85, 5.9, 8.54], [8.99, 6.92, 1.54], [1.57, 5.82, 4.54], [8.91, 1.56, 5.65], [7.75, 8.19, 3.61], [6.62, 7.5, 7.52], [8.65, 1.21, 2.26], [9.52, 9.2, 2.16], [6.2, 5.43, 1.47], [8.46, 4.97, 0.08], [5.14, 0.99, 4.18], [4.41, 3.7, 2.13], [6.25, 1.73, 2.08], [2.3, 8.28, 8.62], [5.67, 6.81, 3.56], [8.37, 9.18, 6.38], [1.02, 8.97, 0.41], [2.69, 6.92, 6.22], [4.96, 6.74, 5.73], [4.29, 8.65, 7.08], [4.1, 2.43, 9.98], [7.42, 3.23, 6.51], [2.29, 4.06, 6.34], [4.77, 3.15, 5.94], [1.71, 3.57, 9.0], [2.93, 9.28, 2.05], [10.14, 5.01, 3.07], [6.11, 5.33, 9.32], [7.88, 9.13, 8.95], [8.33, 3.58, 1.91], [9.96, 6.91, 9.18], [5.57, 2.25, 7.96], [2.4, 5.18, 2.31], [2.57, 7.07, 0.51], [3.88, 8.98, 4.78]], "Cr": [[5.4, 8.57, 9.31], [5.46, 9.22, 2.86], [9.63, 7.07, 4.53], [6.2, 10.04, 7.62], [4.26, 6.57, 8.29], [7.76, 3.2, 8.84], [7.84, 5.62, 3.25], [4.11, 0.75, 6.23], [10.17, 9.25, 8.4], [8.3, 5.49, 7.81], [1.03, 7.22, 2.34], [6.04, 5.02, 7.09], [1.25, 1.89, 5.74], [7.37, 7.13, 10.02], [3.92, 4.82, 4.31], [4.91, 7.61, 1.09], [0.67, 5.21, 0.61], [2.06, 9.67, 6.56], [9.89, 2.56, 3.78], [9.98, 9.91, 4.48], [0.93, 1.17, 2.11], [3.84, 5.04, 0.21], [0.82, 1.17, 8.25], [3.29, 7.22, 3.33], [4.73, 0.14, 0.77], [9.26, 0.49, 0.02], [9.93, 2.75, 10.22], [2.3, 0.53, 4.16], [7.24, 9.34, 1.25], [0.38, 7.89, 6.62], [6.14, 8.95, 5.41], [3.99, 0.21, 8.71], [3.63, 1.52, 2.26], [6.55, 0.92, 9.7]]}}, "density": {"method": "The volume that VASP's r²SCAN gave after the learned potential's quench.", "known_error": "Against 31 measured amorphous metals it was 3% high on average, and its root-mean-square error in a change was 9%.", "g_per_cm3": 7.66}}